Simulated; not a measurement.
{"formula": "PbGaO(BO3)", "space_group": "Pnma", "property": "Seebeck coefficient against doping and temperature", "of": {"carriers": "holes"}, "method": {"name": "Boltzmann equation at a constant relaxation time, on r²SCAN's bands with spin–orbit coupling", "program": "The DFT code and BoltzTraP2 26.3.1", "known_error": "In our only tests with gaps over 1 eV in r²SCAN, on three oxides and TiCoSb, whose gaps reach 2.2 eV, it fell short of all 14 measured coefficients, typically by a third. Our checks add no k-points between the lines that a note describes, so a value can occasionally be off by several times what they show, above all where many bands cross near an edge, as in a supercell."}, "notes": ["Each mass is that of one parabolic band with as many holes and the same conductivity or Seebeck coefficient.", "The values without an axis are for grains of all orientations side by side.", "While one sign of carrier conducts, the coefficient depends on how the relaxation time changes with energy, and not on its length. The second set of values has scattering in proportion to the density of states, which in doped crystals missed measurements by more, nearly always falling short, and sometimes had the wrong sign.", "The highest power factor is sought among the dopings of 10¹⁷ to 10²¹ per cm³ that give the coefficient the carriers' own sign, and leave the Fermi level within 0.5 eV of the gap.", "Doping only moves the Fermi level in the static crystal's bands, which is crude at 10²¹ per cm³. Phonon drag and polarons are left out, and whether the crystal can be so doped or so heated isn't calculated.", "The remaining notes are on the crystal's structure and ground state.", "The gap in r²SCAN is typically 20 to 30% too narrow, by our tests.", "With spin–orbit coupling a gap in r²SCAN is usually too narrow, so it needn't be nearer the real one than the gap without."], "structure": {"cell": {"a": 7.093, "b": 5.902, "c": 8.223}, "sites": [["Pb", "4c", 0.0692, 0.25, 0.3599], ["Ga", "4a", 0, 0, 0], ["B", "4c", 0.2761, 0.25, 0.7634], ["O", "4c", 0.1748, 0.25, 0.9063], ["O", "4c", 0.4004, 0.25, 0.3845], ["O", "8d", 0.1716, 0.5474, 0.1924]], "relaxed_in": "r²SCAN", "starting_structure": "a measured one from the Crystallography Open Database"}, "values": {"net_doping_per_cm3": [1e+18, 1e+19, 1e+20, 1e+21], "seebeck_coefficient_microvolt_per_K": {"300 K": [632, 434, 237, 68], "600 K": [702, 504, 306, 119], "900 K": [742, 544, 346, 153]}, "seebeck_coefficient_with_scattering_by_density_of_states_microvolt_per_K": {"300 K": [613, 414, 217, 47], "600 K": [673, 475, 277, 86], "900 K": [706, 508, 310, 113]}, "seebeck_coefficient_by_axis_microvolt_per_K": {"a": {"300 K": [654, 456, 257, 77], "600 K": [720, 522, 324, 131], "900 K": [760, 561, 363, 168]}, "b": {"300 K": [652, 454, 255, 78], "600 K": [721, 522, 324, 134], "900 K": [759, 560, 362, 167]}, "c": {"300 K": [621, 423, 226, 61], "600 K": [690, 492, 294, 109], "900 K": [729, 530, 332, 140]}}, "conductivity_over_relaxation_time_1e18_per_ohm_m_s": {"300 K": [0.013, 0.13, 1.3, 13], "600 K": [0.013, 0.13, 1.3, 12], "900 K": [0.012, 0.12, 1.2, 11]}, "conductivity_over_relaxation_time_by_axis_1e18_per_ohm_m_s": {"a": {"300 K": [0.0064, 0.064, 0.67, 8.3], "600 K": [0.0074, 0.074, 0.75, 7.9], "900 K": [0.0074, 0.074, 0.75, 7.4]}, "b": {"300 K": [0.007, 0.07, 0.73, 8.8], "600 K": [0.008, 0.081, 0.82, 8.7], "900 K": [0.0081, 0.081, 0.81, 8.1]}, "c": {"300 K": [0.026, 0.26, 2.5, 22], "600 K": [0.023, 0.23, 2.3, 20], "900 K": [0.02, 0.2, 2.0, 18]}}, "fermi_level_below_the_valence_band_top_eV": {"300 K": [-0.13, -0.07, -0.01, 0.12], "600 K": [-0.31, -0.19, -0.06, 0.11], "900 K": [-0.51, -0.33, -0.14, 0.08]}, "conductivity_mass_in_electron_masses": {"300 K": [2.2, 2.2, 2.1, 2.1], "600 K": [2.2, 2.2, 2.2, 2.3], "900 K": [2.4, 2.4, 2.4, 2.6]}, "seebeck_mass_in_electron_masses": {"300 K": [2.9, 2.9, 2.8, 2.3], "600 K": [2.5, 2.5, 2.5, 2.2], "900 K": [2.3, 2.3, 2.3, 2.1]}, "highest_power_factor_over_relaxation_time_1e10_W_per_m_K2_s": {"300 K": 8.7, "600 K": 19, "900 K": 26}, "doping_at_that_power_factor_per_cm3": {"300 K": 3e+20, "600 K": 6e+20, "900 K": 8e+20}, "seebeck_coefficient_at_that_power_factor_microvolt_per_K": {"300 K": 152, "600 K": 163, "900 K": 174}, "gap_of_these_bands_eV": 3.51}, "ground_state": {"method": "r²SCAN", "program": "dft", "energy_above_hull_meV_per_atom": 0, "magnetic_order": "none"}, "notes_on_the_results": {"notes": ["The bands have a gap of 3.51 eV, against a gap of 3.72 eV without spin–orbit coupling.", "Within 0.3 eV of their top, the valence bands have maxima at Γ (one valley).", "The sums count the calculated bands' states within 1.2 eV of the band edges, with BoltzTraP2's limit on the Fermi function's argument (fd._FD_XMAX) set to 60. For the second set, our script finds the mean squared velocity at each energy in bins of 0.005 meV, on up to eight randomly shifted k-meshes.", "BoltzTraP2 interpolated the bands from 563 k-points that symmetry leaves distinct, and misses further points near the edges by about 1 meV. The crystal's lattice planes lie up to 8.2 Å apart, so each k-point near a band edge was put on a line of 12 across the zone, at right angles to those planes. As a check, the sums were repeated with lines of half as many, and with a Fourier series that is smoother from one line to the next, each time with other random shifts. That changes the given tables of Seebeck coefficients and conductivities by 4% or less, with a coefficient's size taken as at least 86 μV/K and at most 500."]}, "run_times": {"this_property": ["r²SCAN+SOC single point with band energies, 3 runs (28 atoms, 36 k-points): from 31 s (bands at 30 k-points) to 5.1 min (bands at 166 k-points) on 16 vCPUs (Intel Xeon), summing to 7.3 min.", "r²SCAN+SOC single point with band energies, 2 runs (28 atoms, 36 k-points, bands at 129 k-points): 2.9 to 3.8 min each on 16 vCPUs (Intel Xeon).", "BoltzTraP2, band interpolation and Boltzmann transport, 3 runs (28 atoms, 16 bands): from 13 s (563 irreducible k-points) to 16 s (395 irreducible k-points) on 4 vCPUs (AMD EPYC), summing to 42 s.", "BoltzTraP2, band interpolation and search for valleys (28 atoms, 16 bands, 311 irreducible k-points): 3 s on 4 vCPUs (AMD EPYC).", "Together these used 3.8 vCPU-hours."]}}